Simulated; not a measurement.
{"formula": "VPd6Ag3", "space_group": "P2_1/m", "property": "magnetic ground state among collinear orders", "method": {"name": "r²SCAN", "program": "dft", "known_error": "On metals of V to Ni other than oxides and halides in our tests, it told rightly whether a magnet has a net moment or is an antiferromagnet in 82 of 96, made strong magnets' net moments 14% too large on average, and gave moments to 13 of 22 that have no magnetic order. Its competing phases and elements may have used any of our builds. Put on one zero, their energies agreed within 0.13 meV per atom in nine of ten, but about one magnetic run in fifty ended in another state."}, "notes": ["The moments are spins alone, and a site's is that within a sphere whose radius is about 0.4 of its atom's shortest bond.", "Plain r²SCAN's moments in the antiferromagnetic metals that we tested were about right where the measured ones are large, but 1 to 2 μB too high where those are about 2 μB or less. Plain r²SCAN also gives moments, small or large, to many metals that have no magnetic order."], "caution": "Some of these results are doubtful; see the notes after them.", "structure": {"cell": {"a": 8.723, "b": 3.99, "c": 8.891, "beta": 91.5}, "sites": [["V", "2e", 0.0589, 0.25, 0.3808], ["Pd", "2e", 0.1304, 0.25, 0.6814], ["Pd", "2e", 0.3405, 0.25, 0.302], ["Pd", "2e", 0.5522, 0.25, 0.8997], ["Pd", "2e", 0.775, 0.25, 0.5055], ["Pd", "2e", 0.8509, 0.25, 0.7998], ["Pd", "2e", 0.9526, 0.25, 0.1068], ["Ag", "2e", 0.2485, 0.25, 0.9947], ["Ag", "2e", 0.4491, 0.25, 0.5981], ["Ag", "2e", 0.652, 0.25, 0.2061]], "relaxed_in": "r²SCAN", "starting_structure": "a calculated one from the Alexandria database"}, "values": {"magnetic_order": "antiferromagnetic", "kind_of_order_is_decided_in_this_method": true, "net_moment_μB_per_formula_unit": 0.0, "site_moments_μB": {"V": [1.34, -1.34]}, "list_of_orders": [{"order": "the ground state's order (spins opposed in half of the V–V pairs at 3.25 Å, half at 7.00 Å and half at 8.08 Å)", "energy_meV_per_magnetic_atom": -6.0}, {"order": "spins opposed in all of the V–V pairs at 3.25 Å, none at 7.00 Å and none at 8.08 Å", "energy_meV_per_magnetic_atom": -2.3}, {"order": "parallel spins", "energy_meV_per_magnetic_atom": 0}, {"order": "spins opposed in none of the V–V pairs at 3.25 Å, none at 7.00 Å and all at 8.08 Å", "energy_meV_per_magnetic_atom": 0.3}]}, "ground_state": {"method": "r²SCAN", "program": "dft", "energy_above_hull_meV_per_atom": 24}, "notes_on_the_results": {"notes": ["By their coarse meshes of k-points, the list's energies can be several meV off.", "Spins are opposed in half of the V–V pairs at 3.11 Å and in all at 3.99 Å. The spins form alternating (012) layers, 3.0 Å apart.", "This is the lowest state found from ten collinear starts. The list's distances and energies, per V, are from rougher runs with fewer k-points, on the structure relaxed from parallel spins. With the two compared states relaxed and with the full k-points, this state lies 7.9 meV per V below parallel spins. The list leaves out further states, from +8.8 up.", "By our own fit to the orders' energies, the couplings compete. So a non-collinear order, which this search leaves out, is likely to be lower.", "In its magnetic order, a distortion shifts atoms by up to 0.04 Å, which is averaged out in the structure that is given."]}}